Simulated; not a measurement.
{"formula": "In2SbAs", "space_group": "I-42d", "property": "pair of antisites", "of": {"defect": "As and Sb on each other's sites", "charge": 0}, "method": {"name": "r²SCAN+rVV10 supercell, relaxed in a fixed cell", "program": "dft", "known_error": "It wasn't checked against measurement; in our tests larger cells changed it by up to 0.52 eV, and may change it by more where the two atoms aren't neighbours or leave their sites."}, "notes": ["Two nearby atoms of unlike elements, from among As, In and Sb, were exchanged in a supercell of 48 atoms that repeats every 11.8 Å, and all atoms were relaxed in the fixed cell.", "Only the neutral defect was calculated, though in a crystal with a gap a charged one may cost less.", "The values leave out spin–orbit coupling."], "caution": "The crystal's structure or ground state is in some doubt; see the notes after the results.", "values": {"energy_to_exchange_two_nearby_atoms_eV": 0.1}, "structure": {"cell": {"a": 6.307, "c": 12.569}, "sites": [["In", "8d", 0.2728, 0.25, 0.125], ["Sb", "4a", 0, 0, 0], ["As", "4b", 0, 0, 0.5]], "relaxed_in": "r²SCAN+rVV10", "starting_structure": "a calculated one from the Alexandria database"}, "ground_state": {"method": "r²SCAN+rVV10", "program": "dft", "energy_above_hull_meV_per_atom": 9, "magnetic_order": "none"}, "notes_on_the_results": {"notes": ["The cheapest pair is As–Sb (4.45 Å), whose exchange takes 0.10 eV.", "The mean distance to the atoms that were nearest to each site goes from 2.65 to 2.79 Å with Sb on As's site (4 In) and from 2.81 to 2.67 Å with As on Sb's site (4 In).", "The crystal's gap in r²SCAN+rVV10 is 0.06 eV, and the swap leaves no level deep in it, and no free electrons or holes.", "A learned potential (PET-OMat) gave DFT its first guess, and found no other low minimum by pushing the atoms around this pair, leaving aside any in which it goes back. Further pairs were relaxed only with that potential, which puts In–Sb (2.81 Å) and As–In (2.65 Å) higher, though it can misrank them.", "The remaining notes are on the crystal's structure and ground state.", "In r²SCAN+rVV10, a gap as narrow as this crystal's is often half the real one, or less."]}, "run_times": {"this_property": ["The learned potential PET-OMat, relaxations of a supercell with an antisite pair (48 atoms, 3 defect positions): 28 s on 16 vCPUs (AMD EPYC).", "r²SCAN+rVV10 relaxation in a fixed cell, 2 runs (48 atoms, 12 k-points): 71 s (5 steps) and 1.8 min (4 steps) on 16 vCPUs (Intel Xeon).", "r²SCAN+rVV10 single point, 2 runs: 44 s (8 atoms, 672 k-points) and 6.4 min (48 atoms, 112 k-points) on 16 vCPUs (Intel Xeon).", "r²SCAN+rVV10 single point (8 atoms, 72 k-points): 21 s on 4 vCPUs (Intel Xeon).", "Together these used 2.8 vCPU-hours.", "Its runs, timed or not, include those on the perfect crystal."]}}